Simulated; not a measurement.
{"formula": "Ba3Sr2Ag3", "space_group": "Cmcm", "property": "electric field gradients and quadrupole couplings", "method": {"name": "r²SCAN", "program": "dft", "known_error": "These runs use the DFT code's usual PAW data, as the ground state did."}, "notes": ["The gradients are for atoms at rest. Vzz is the tensor's principal value of largest size. A coupling is the size of eQVzz/h, for the isotope's tabulated quadrupole moment Q (Stone, IAEA, INDC(NDS)-0833, 2021). A site's number counts its element's sites in the structure's order.", "The gradients are those of the magnetic state, whose order, uneven filling of the orbitals or slight distortion can give a site a gradient or an asymmetry that the structure's symmetry forbids. Where it makes a site's atoms differ, the largest is given. An NQR line leaves out the hyperfine field of that order, which would split it."], "caution": "Some of these results are doubtful; see the notes after them.", "structure": {"cell": {"a": 4.838, "b": 15.183, "c": 17.457}, "sites": [["Ba", "4c", 0, 0.1588, 0.25], ["Ba", "8f", 0, 0.4501, 0.1221], ["Sr", "8f", 0, 0.2721, 0.5817], ["Ag", "4c", 0, 0.8382, 0.25], ["Ag", "8f", 0, 0.0888, 0.0316]], "relaxed_in": "r²SCAN", "starting_structure": "a calculated one from the Alexandria database"}, "values": {"sites": {"Ba1": {"Vzz_1e21_V_per_m2": 3.88, "asymmetry": 0.33, "Vzz_axis": "along c", "isotope": "137Ba", "quadrupole_coupling_size_MHz": 22.2, "highest_NQR_line_MHz": 11.3}, "Ba2": {"Vzz_1e21_V_per_m2": 3.18, "asymmetry": 0.38, "Vzz_axis": "at 89° to its shortest bond (to Ag)", "isotope": "137Ba", "quadrupole_coupling_size_MHz": 18.2, "highest_NQR_line_MHz": 9.29}, "Sr": {"Vzz_1e21_V_per_m2": 3.03, "asymmetry": 0.31, "isotope": "87Sr", "quadrupole_coupling_size_MHz": 22.4, "highest_NQR_line_MHz": 3.7}, "Ag1": {"Vzz_1e21_V_per_m2": -3.57, "asymmetry": 0.18}, "Ag2": {"Vzz_1e21_V_per_m2": -6.25, "asymmetry": 0.32}}}, "ground_state": {"method": "r²SCAN", "program": "dft", "energy_above_hull_meV_per_atom": null, "magnetic_order": "ferromagnetic", "kind_of_order_is_decided_in_this_method": false}, "notes_on_the_results": {"notes": ["At Sr, Ag1 and Ag2, a coarser mesh of k-points may change the gradient by up to a quarter, or by 0.04 × 10²¹ V/m² where it is small.", "The remaining notes are on the crystal's structure and ground state.", "The magnetic order is undecided, since a rougher run with opposed spins, which are slight within the atomic spheres, ended near or below parallel spins and wasn't followed up. DFT often gives a metal weak moments that the real one lacks, so this one's may not be real.", "We don't give the energy above the hull, which is in doubt."]}, "run_times": {"this_property": ["r²SCAN single point with electric field gradients (16 atoms, 324 k-points, spin-polarised): 6.9 min on 16 vCPUs (Intel Xeon).", "r²SCAN single point with electric field gradients on a coarser k-mesh as a check (16 atoms, 180 k-points, spin-polarised): 2.1 min on 16 vCPUs (Intel Xeon).", "Together these used 2.4 vCPU-hours."]}}